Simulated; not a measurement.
{"material": "amorphous Si₈₂La₁₂Al₆ oxynitride with 48% N", "family": "silicate glasses and oxynitrides", "design": {"base": "Si", "second": "Al", "second_percent": 6, "third": "La", "third_percent": 12, "fourth": null, "fourth_percent": 0, "nitrogen": 48}, "nominal_atomic_percent": {"Al": 2.36, "La": 4.72, "N": 29.1, "O": 31.53, "Si": 32.28}, "method": "The learned potential PET-MAD-S 1.6 cooled 6 melts of about 100 atoms (starting temperature 3700 to 4000 K) at 82 to 88 K/ps, with its pressure corrected to DFT's, to 45% of their starting temperature, and then to 300 K in a few ps. r²SCAN+rVV10 then relaxed each glass's atoms and volume at 0 K. Springs kept the hot anions from pairing. So fast a quench leaves more disorder than a real glass has, and the composition may really crystallise or unmix. VASP then calculated the cells in r²SCAN+rVV10 at one k-point, without spin. A cell counts as relaxed if no force is over 0.15 eV/Å. A learned potential proposes how the ions follow a strain or a field, and directions in which it slides are pinned. That can leave one cell's modulus a fifth too high. The moduli are Voigt's averages, an upper bound. Neighbours are counted within 1.32 times the cation's usual distance to its three nearest anions, and their means are over the cations. The mean bond length averages each kind of bond's median. The formation energy is from the elements' crystals and molecules, whose runs had their own cutoff and k-meshes, with no correction. ε∞ and the Born charges are plain r²SCAN's. The spectrum is VASP's r²SCAN+U, with a U of 3 eV on La's 4f shell, in Dudarev's form. It is of independent electrons on a 2×2×2 mesh, with the empty bands raised by HSE06's shift from r²SCAN+U's levels. Tauc's line is fitted where α is 30,000 to 200,000 per cm, and no gap is given where it ends well below the cells' lowest transitions. The index is at 633 nm, from ε∞ in a finite field, with that spectrum's dispersion.", "check_against_measurements": {"summary": "Against measurements on dense films and bulk glasses of oxides and oxynitrides, this method's mean error, and its root-mean-square error in a change, were: density 1% low and 5% (45 cases); Young's modulus 18% low and 21% (29 cases); index 1% high and 3% (34 cases); dielectric constant κ 3% low and 37% (76 cases); Tauc gap 13% low and 23% (31 cases, and 1 with no value). Over amorphous materials of all sorts, they were 1% high and 2% for 50 bond lengths, and 1% high and 13% for 53 coordination numbers. No formation energy or thermal conductivity was compared. Those cases had no U on La, so the Tauc gap and the index with it haven't been compared with measurements.", "properties": {"density": {"bar": "met", "least_change_taken_as_resolved": "12%"}, "Young's modulus": {"bar": "missed, with an error in a change of 21% (23% among films), against a bar of 11% and 64% for predicting no change", "least_change_taken_as_resolved": "26%"}, "refractive index": {"bar": "missed, with an error in a change of 4.1% among films, against a bar of 3.5% and 19% for predicting no change", "least_change_taken_as_resolved": "7%"}, "dielectric constant κ": {"bar": "missed, with an error in a change of 37% (45% among films), against a bar of 15% and 90% for predicting no change", "least_change_taken_as_resolved": "45%"}, "Tauc gap": {"bar": "missed, with an error in a change of 23%, against a bar of 9% and 39% for predicting no change", "least_change_taken_as_resolved": "26%"}, "mean bond length": {"bar": "missed, with an error in a change of 2.7% among films, against a bar of 2% and 22% for predicting no change", "least_change_taken_as_resolved": "4%"}, "mean coordination number": {"bar": "missed, with an error in a change of 13% (15% among films), against a bar of 10% and 69% for predicting no change", "least_change_taken_as_resolved": "17%"}}}, "density_g_per_cm3": {"mean": 3.359, "standard_error": 0.018, "cells": 6}, "youngs_modulus_gpa": {"mean": 143.824, "standard_error": 4.869, "cells": 5}, "refractive_index": {"mean": 1.84, "standard_error": 0.011, "cells": 4}, "static_dielectric_constant": {"mean": 9.119, "standard_error": 0.114, "cells": 4}, "tauc_gap_ev": {"mean": 4.901, "standard_error": 0.138, "cells": 4}, "mean_coordination": {"mean": 4.396, "standard_error": 0.035, "cells": 6}, "mean_bond_length_angstrom": {"mean": 1.883, "standard_error": 0.01, "cells": 6}, "formation_energy_ev_per_atom": {"mean": -2.098, "standard_error": 0.01, "cells": 6}, "reuss_lower_bound_on_youngs_modulus_gpa": 138.007, "neighbours": {"Al": {"N": {"number": 2.143, "median_distance_angstrom": 1.868}, "O": {"number": 2.0, "median_distance_angstrom": 1.761}}, "La": {"N": {"number": 3.036, "median_distance_angstrom": 2.667}, "O": {"number": 4.143, "median_distance_angstrom": 2.615}}, "N": {"Al": {"number": 0.172, "median_distance_angstrom": 1.868}, "La": {"number": 0.489, "median_distance_angstrom": 2.667}, "Si": {"number": 2.592, "median_distance_angstrom": 1.73}}, "O": {"Al": {"number": 0.149, "median_distance_angstrom": 1.761}, "La": {"number": 0.617, "median_distance_angstrom": 2.615}, "Si": {"number": 1.718, "median_distance_angstrom": 1.641}}, "Si": {"N": {"number": 2.337, "median_distance_angstrom": 1.73}, "O": {"number": 1.674, "median_distance_angstrom": 1.641}}}, "spectrum": {"note": "Near and below the gap it includes the defect states that so fast a quench leaves.", "photon_energy_ev": [3.9, 4.4, 4.9, 5.4, 5.9, 6.4, 6.9, 7.4, 7.9], "epsilon_2": [0.0, 0.0, 0.031, 0.137, 0.382, 0.8, 1.241, 1.71, 2.185]}, "notes_on_the_results": {"remarks": ["Cell 4 gave no elastic constants. They came out unstable, which this method's noise can cause.", "HSE06's highest filled and lowest empty levels at Γ, which may be a defect's, lie 4.50, 4.81, 4.56, 5.15 eV apart in the cells. It puts the six levels on each side of the gap 1.01 eV further apart, on average, than r²SCAN+U does.", "Tauc's line is fitted to the cells' mean r²SCAN+U spectrum of independent electrons, raised by that much, where α is 30,000 to 200,000 cm⁻¹. α first reaches 10,000 cm⁻¹ at 5.25 eV and 100,000 cm⁻¹ at 6.30 eV.", "The cells' own indices are 1.858, 1.850, 1.841, 1.810, and those cells' mean density is 3.344 g/cm³."]}, "run_times": ["melt and quench on the learned potential PET-MAD-S 1.6 (with VASP's single points, to correct its pressure), 6 runs (99 to 102 atoms): 7,651 to 8,456 s each on 4 vCPUs (AMD EPYC).", "r²SCAN+rVV10 relaxation in VASP, 6 runs (99 to 102 atoms): 342 to 590 s each on 16 vCPUs (AMD EPYC, Intel Xeon).", "r²SCAN response to a field in VASP, 4 runs (99 to 102 atoms): 857 to 1,439 s each on 16 vCPUs (AMD EPYC, Intel Xeon).", "r²SCAN+rVV10 force constants in VASP, 4 runs (99 to 102 atoms): 414 to 796 s each on 16 vCPUs (AMD EPYC, Intel Xeon).", "r²SCAN+rVV10 elastic constants in VASP, 5 runs (99 atoms): 676 to 860 s each on 16 vCPUs (AMD EPYC, Intel Xeon).", "HSE06 levels in VASP, 4 runs (99 to 102 atoms): 95 to 200 s each on 16 vCPUs (AMD EPYC, Intel Xeon).", "r²SCAN+rVV10 elastic constants in VASP, with no result: 805 s on 16 vCPUs (Intel Xeon).", "r²SCAN+U levels in VASP, 4 runs (99 to 102 atoms): 112 to 191 s each on 4 vCPUs (AMD EPYC).", "r²SCAN+U optical spectrum in VASP, 4 runs (99 to 102 atoms): 423 to 582 s each on 16 vCPUs (AMD EPYC, Intel Xeon)."]}